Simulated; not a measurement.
{"formula": "KB5O7(OH)2·H2O", "space_group": "P2_1/c", "property": "Bader charges", "method": {"name": "r²SCAN+rVV10, with Bader's analysis of the density", "program": "our DFT code", "known_error": "In our tests on over 100 crystals, our DFT code's and VASP's mean charges of an element differed by 0.01 e in the median, and by about 0.3 e at most, in perchlorates, where our DFT code's match a calculation with all the electrons."}, "notes": ["Sites are numbered by element in the order of the structure's list, and are given only where an element's atoms differ by 0.05 e or more.", "A Bader charge is not an oxidation state: in a salt it's usually smaller, and in an alloy it also counts how the atoms share the space.", "Our own script averages the atoms' charges, and gives any maximum of the density on a bond between two like atoms of a non-metal or metalloid to those atoms.", "The remaining notes are on the crystal's structure and ground state.", "The gap in r²SCAN+rVV10 is typically 20 to 30% too narrow, by our tests."], "values": {"mean_charges_e": {"K": 0.9, "H": 0.65, "B": 2.43, "O": -1.56}, "charges_of_unlike_sites_e": {"O1": -1.64, "O2": -1.63, "O3": -1.63, "O4": -1.64, "O5": -1.64, "O6": -1.62, "O7": -1.61, "O8": -1.47, "O9": -1.49, "O10": -1.27}, "mean_basin_volumes_Å3": {"K": 19.3, "H": 1.6, "B": 1.4, "O": 16.1}}, "structure": {"cell": {"a": 9.415, "b": 7.384, "c": 11.275, "beta": 97.55}, "sites": [["K", "4e", 0.1705, 0.068, 0.2331], ["H", "4e", 0.4057, 0.1784, 0.4848], ["H", "4e", 0.4071, 0.6925, 0.78], ["H", "4e", 0.4431, 0.6572, 0.6071], ["H", "4e", 0.4596, 0.0664, 0.7238], ["B", "4e", 0.068, 0.6917, 0.0656], ["B", "4e", 0.1329, 0.0921, 0.9281], ["B", "4e", 0.2041, 0.5497, 0.2451], ["B", "4e", 0.2485, 0.0242, 0.5372], ["B", "4e", 0.3297, 0.6133, 0.4501], ["O", "4e", 0.042, 0.1981, 0.986], ["O", "4e", 0.1062, 0.6854, 0.1851], ["O", "4e", 0.1202, 0.0775, 0.8081], ["O", "4e", 0.1387, 0.5909, 0.9884], ["O", "4e", 0.2358, -0.0021, 1.0023], ["O", "4e", 0.2776, 0.05, 0.6574], ["O", "4e", 0.3134, 0.6385, 0.33], ["O", "4e", 0.3189, 0.1098, 0.4557], ["O", "4e", 0.4377, 0.6975, 0.5208], ["O", "4e", 0.4432, 0.5895, 0.7371]], "relaxed_in": "r²SCAN+rVV10", "starting_structure": "a measured one from the Crystallography Open Database"}, "ground_state": {"method": "r²SCAN+rVV10", "program": "our DFT code", "energy_above_hull_meV_per_atom": 0, "magnetic_order": "none"}, "run_times": {"this_property": ["Our DFT code, r²SCAN+rVV10 single point with Bader charges (80 atoms, 60 k-points): 68 s on 16 vCPUs (AMD EPYC)."]}}